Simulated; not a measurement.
{"formula": "NbS2Cl2", "space_group": "C2/m", "property": "the gap's shift by zero-point motion and by warming, and its slope", "method": {"name": "the gap with temperature, starting from the crystal as relaxed in r²SCAN+rVV10", "program": "VASP 6.6.1; our DFT code; the learned potential PET-OMAD", "settings": {"functional": "r2SCAN"}, "run_in": "r²SCAN", "in_general": "Second-order perturbation theory (Allen, Heine and Cardona, non-adiabatic) shifts the ground state's band edges by PBEsol's or r²SCAN's harmonic phonons, corrected for long polar waves. Thermal expansion comes from a learned potential, which relaxes the crystal itself, and its effect from the ground state's method. Anharmonicity, spin–orbit coupling and excitons are omitted. PBE's zero-point shifts mostly lie within 25% of measured ones (Miglio and others, 2020), and slopes are usually too gentle. A run that names no functional takes r²SCAN where the tool allows that for the crystal, and otherwise PBEsol. In our tests on 15 crystals, r²SCAN's zero-point shifts were 40% over measured ones at the median. PBEsol's shifts are ABINIT's or Quantum ESPRESSO 7.5's, with our own pseudopotentials. r²SCAN's are VASP's, from displaced supercells. Our scripts join the sums and work out α, the expansion, supercells' force constants and, outside ABINIT, the longest waves."}, "caution": "Some of these results are doubtful; see the notes after them.", "values": {"zero-point_shift_of_the_gap_with_r²SCAN's_phonons_in_meV": null, "shift_of_the_gap_at_300_K_from_the_static_crystal's_with_r²SCAN's_phonons_in_meV": null, "change_of_the_gap_with_temperature_near_300_K_with_r²SCAN's_phonons_in_meV/K": null, "change_of_the_gap_with_temperature_near_300_K_at_a_fixed_lattice_with_r²SCAN's_phonons_in_meV/K": -0.642, "zero-point_shift_of_the_gap_at_a_fixed_lattice_with_r²SCAN's_phonons_in_meV": -175, "shift_of_the_gap_at_300_K_at_a_fixed_lattice_with_r²SCAN's_phonons_in_meV": -286, "band_gap_at_300_K_with_r²SCAN's_phonons_in_eV": null, "Fröhlich_coupling_α_of_the_more_strongly_coupled_carrier_with_r²SCAN's_phonons": 1.3}, "structure": {"cell": {"a": 6.258, "b": 11.107, "c": 6.666, "beta": 110.84}, "sites": [["Nb", "4g", 0, 0.129, 0], ["S", "4i", 0.1513, 0, 0.326], ["S", "4i", 0.3448, 0, 0.1413], ["Cl", "8j", 0.2235, 0.2075, 0.769]], "relaxed_in": "r²SCAN+rVV10", "starting_structure": "a measured one from the Crystallography Open Database"}, "notes_on_the_results": {"notes": ["The gap with temperature, by the non-adiabatic theory of Allen, Heine and Cardona in VASP, with r²SCAN's electrons and harmonic phonons in the ground state's own cell. Between the ground state's band edges this calculation has a gap of 1.67 eV.", "At a fixed lattice, zero-point motion moves the valence edge (at the zone-boundary point k = (0, 1, 0.5)) by +94 meV and the conduction edge (at the zone-boundary point k = (0, 1, 0.5)) by −81, and so the gap by −175. At 300 K these are +163, −123 and −286 meV.", "For comparison, the long-range field of polar phonons alone would bind a hole by 44 meV (α = 1.3, with ⟨√m⟩² = 3.2 electron masses), and an electron by 34 meV (α = 1, with ⟨√m⟩² = 2.1 electron masses). That is Fröhlich's αħω, with ε∞ = 5.1, ε₀ = 6.3 and a mean polar phonon of 34 meV. The Born charges and ε∞ are by perturbation theory in our DFT code, with r²SCAN.", "The phonons' mean energy is 30 meV. The atoms' root mean square displacements along one axis at 0 and 300 K are, in pm: S 5.3 and 11.1; Cl 5.3 and 10.8; Nb 3.5 and 8.7.", "The thermal expansion is left out, since in the learned potential PET-OMAD, which relaxes the structure in place of DFT, some modes change so steeply with strain that the approximation fails by 300 K, as it does near a soft mode or in a very anharmonic crystal. Taken at face value it gives a mean linear coefficient of 23.9 × 10⁻⁶/K.", "Without the expansion there are no totals. At a fixed lattice, the gap changes by −0.642 meV/K near 300 K.", "The phonons were calculated in one supercell, of 80 atoms and with one wave vector for its electrons, and interpolated to a mesh of 12×12×12, with a correction for longer polar waves. Halving that mesh moves the shifts at 0 and 300 K by 3 and 1 meV, and the slope by 0.01 meV/K. The sum's broadening, of 20 meV, makes the polar phonons' part of the slope a tenth or two too steep."]}, "run_times": {"this_calculation": ["Our DFT code, r²SCAN single point (10 atoms, 80 k-points): 14 s on 4 vCPUs (AMD EPYC).", "Our DFT code, r²SCAN DFPT permittivity and Born charges with their ground state (10 atoms, 80 k-points, 80-point k-mesh for the density and further k-points of its own for the field's response): 7 s on 16 vCPUs (AMD EPYC).", "The learned potential PET-OMAD, relaxation, and quasi-harmonic phonons in supercells (10-atom unit cell): 93 s on 4 vCPUs (Intel Xeon)."]}}